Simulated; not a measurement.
{"material": "amorphous Al₁O₀.₃₃N₀.₇₈ on monolayer WS₂", "family": "amorphous insulators on monolayer channels", "design": {"channel": "WS2", "host": "Al", "guest": null, "share": 0.4, "nitrogen": 0.7}, "what": "one periodic stack of amorphous Al₁O₀.₃₃N₀.₇₈ and monolayer WS₂, with two interfaces", "formula": "Al72W12H8N58O25S24", "method": "A stack is periodic, with one perfect trigonal prismatic sheet of 12 formula units between the two faces of a film of the insulator. The film was melted and quenched alone by the learned potential PET-MAD, with every mass set to 25 u, and four hydrogens on each face, which extra anions balance (two H₂O in an oxide). Restraints kept it within 21 Å, the anions apart, and each hydrogen on an anion near its face. That potential, with D3's dispersion, laid the sheet on the film and set the stack's height. Then r²SCAN+rVV10 relaxed its atoms for up to about eight steps at Γ, and r²SCAN at one other k-point lined up the sheet and the film's middle by the potentials at their atoms. The insulator's edges are medians over 6 cells of the glass alone, which PET-MAD quenched and r²SCAN relaxed. They are from PBE0 with 1/ε∞ of exact exchange, in one snapshot of PET-MAD's zero-point and 300 K vibrations. The sheet is cut from the 2H crystal, as r²SCAN+rVV10 relaxes that. Its edges are the free sheet's in HSE06, each moved as spin–orbit coupling moves r²SCAN's. The code is our DFT code, but for the crystal, the spin–orbit shifts and the glass's ε∞, which are VASP's.", "check_against_measurements": {"summary": "This method failed its check, against 20 barriers for holes by photoemission on MoS₂ and WS₂ of one or more layers. A change of insulator was 1.31 eV off (root mean square), where 0.5 was allowed and predicting no change gives 1.28. The values were 1.0 eV off, and the worst, one each of TiO₂ and ZnO, 2.5 eV. Three changes of channel on silica were 0.95 eV off, against 0.57. Six conduction edges by internal photoemission were from 0.4 eV too low to 1.4 eV too high. These figures are from before hydrogen was tethered to the anions in the melt. The channel's gap, which the barrier for electrons subtracts, is unchecked, as are the density, the permittivity and the bonds.", "properties": {}}, "caveats": ["The barriers rest on the dipoles of the film's faces, which the potential and the assumed amount of hydrogen set, and the standard errors leave that out. The potential feels no long-range field, and nothing keeps a film unpolarised. So a stack's barriers are for the film's middle, between faces whose own can differ by 2 eV. An insulator that is grown on a sheet may meet it quite differently, and its screening of the sheet's gap isn't included.", "A stack has a gap if r²SCAN gives it over 0.3 eV at its one k-point. The others are averaged in, and the mean is unsound if they are the majority.", "By our own rule, a cell is partly crystallised if its cations' strongest Bragg peak is over half a perfect crystal's. Glassy ones have 0.15 to 0.4 of it, and some lie between.", "The hybrid's gaps of these glasses can miss those of real films by about 2 eV either way. Silica's is 9.9 eV against a measured 8.9 (Afanas'ev and Stesmans, 2000).", "The quick quench leaves defects in some films, such as molecules of water, or silicon with under four anions."], "this_stack": {"electron_barrier_ev": 1.102, "hole_barrier_ev": 1.172, "r2scan_gap_at_one_k_point_ev": 1.836}, "mean_of_all_stacks": {"electron_barrier_ev": 1.183, "hole_barrier_ev": 1.091, "percent_with_a_gap": 100.0}, "partly_crystallised": false, "strongest_bragg_peak_of_the_cations": 0.228, "closest_pair_across_without_hydrogen": {"atoms": "S–O", "angstrom": 2.77}, "hydrogens_on_no_anion": 0, "quench_ps": 13.8, "structure_from_learned_potential": {"lattice_angstrom": [[10.97, 0.0, 0.0], [-5.485, 9.5, 0.0], [0.0, 0.0, 26.755]], "sites_fractional": [["W", 0.1539, 0.6572, 0.0557], ["S", 0.8204, 0.3234, 0.9973], ["S", 0.8193, 0.324, 0.1144], ["W", 0.3201, 0.9903, 0.0551], ["S", 0.9873, 0.6571, 0.9972], ["S", 0.9872, 0.6578, 0.114], ["W", 0.1532, 0.157, 0.0565], ["S", 0.8207, 0.8247, 0.9966], ["S", 0.8202, 0.8245, 0.1135], ["W", 0.3203, 0.4901, 0.0562], ["S", 0.9883, 0.1586, 0.9976], ["S", 0.9853, 0.1568, 0.1144], ["W", 0.4868, 0.8236, 0.0552], ["S", 0.1545, 0.4901, 0.9976], ["S", 0.1541, 0.4915, 0.1145], ["W", 0.4875, 0.3238, 0.0559], ["S", 0.1531, 0.9918, 0.9974], ["S", 0.1537, 0.99, 0.114], ["W", 0.6543, 0.6575, 0.0551], ["S", 0.32, 0.3219, 0.9992], ["S", 0.3208, 0.3241, 0.1149], ["W", 0.8205, 0.9907, 0.0551], ["S", 0.4863, 0.656, 0.9971], ["S", 0.4882, 0.6582, 0.1139], ["W", 0.6534, 0.1577, 0.0558], ["S", 0.3203, 0.8234, 0.9967], ["S", 0.3216, 0.825, 0.1137], ["W", 0.8208, 0.4906, 0.0555], ["S", 0.4874, 0.1577, 0.997], ["S", 0.4861, 0.1563, 0.1134], ["W", 0.9867, 0.8236, 0.0554], ["S", 0.6533, 0.4898, 0.9969], ["S", 0.6553, 0.4924, 0.1135], ["W", 0.9871, 0.3247, 0.0561], ["S", 0.6532, 0.9922, 0.9978], ["S", 0.6537, 0.9896, 0.1133], ["Al", 0.1316, 0.0648, 0.8284], ["Al", 0.3763, 0.5458, 0.746], ["Al", 0.9736, 0.6832, 0.4452], ["Al", 0.3987, 0.6315, 0.4188], ["N", 0.2087, 0.809, 0.5858], ["Al", 0.7089, 0.713, 0.7615], ["O", 0.5948, 0.5529, 0.5452], ["Al", 0.7495, 0.0453, 0.4375], ["N", 0.7733, 0.8377, 0.526], ["N", 0.9546, 0.2124, 0.7399], ["O", 0.947, 0.3771, 0.8293], ["O", 0.7383, 0.1425, 0.5725], ["N", 0.7379, 0.7844, 0.3207], ["Al", 0.8724, 0.54, 0.7373], ["Al", 0.1144, 0.2795, 0.4197], ["Al", 0.289, 0.8851, 0.8418], ["N", 0.6179, 0.1859, 0.8606], ["Al", 0.4366, 0.2161, 0.489], ["Al", 0.4545, 0.3105, 0.363], ["Al", 0.3046, 0.044, 0.7397], ["N", 0.9324, 0.6355, 0.3161], ["Al", 0.9401, 0.9907, 0.5371], ["Al", 0.9254, 0.7936, 0.3345], ["Al", 0.9041, 0.3667, 0.4162], ["Al", 0.6444, 0.844, 0.3716], ["Al", 0.4019, 0.4324, 0.4719], ["N", 0.2711, 0.8854, 0.7011], ["N", 0.2267, 0.3974, 0.7116], ["Al", 0.0387, 0.3793, 0.702], ["N", 0.4802, 0.7539, 0.5636], ["O", 0.7917, 0.0653, 0.8217], ["O", 0.1038, 0.9996, 0.5375], ["O", 0.2989, 0.4048, 0.9062], ["Al", 0.8954, 0.1729, 0.6084], ["Al", 0.102, 0.378, 0.571], ["O", 0.5322, 0.6255, 0.4574], ["N", 0.9945, 0.9947, 0.328], ["N", 0.4463, 0.8632, 0.8571], ["Al", 0.5935, 0.9939, 0.2426], ["N", 0.0124, 0.169, 0.5614], ["Al", 0.1176, 0.5498, 0.8071], ["Al", 0.8311, 0.9733, 0.299], ["O", 0.1989, 0.5892, 0.3036], ["N", 0.2542, 0.4562, 0.4435], ["Al", 0.2175, 0.6921, 0.7104], ["N", 0.4009, 0.7363, 0.7426], ["N", 0.0762, 0.2679, 0.2627], ["O", 0.2555, 0.6308, 0.6515], ["N", 0.5568, 0.5468, 0.7352], ["Al", 0.6332, 0.028, 0.8674], ["Al", 0.2922, 0.4844, 0.6498], ["O", 0.0263, 0.5456, 0.4307], ["N", 0.781, 0.5907, 0.4619], ["Al", 0.2032, 0.4252, 0.3001], ["N", 0.6052, 0.9888, 0.3872], ["N", 0.8051, 0.5316, 0.6753], ["Al", 0.9551, 0.2223, 0.8101], ["Al", 0.6333, 0.7256, 0.573], ["N", 0.5993, 0.0119, 0.4825], ["O", 0.6354, 0.7607, 0.8146], ["N", 0.1134, 0.5173, 0.533], ["N", 0.4735, 0.3354, 0.4294], ["N", 0.6526, 0.2286, 0.6499], ["Al", 0.1153, 0.6942, 0.3057], ["Al", 0.7306, 0.508, 0.53], ["N", 0.6436, 0.3133, 0.5015], ["Al", 0.3548, 0.7685, 0.6052], ["N", 0.2605, 0.0335, 0.8695], ["N", 0.0029, 0.8626, 0.6589], ["N", 0.1235, 0.2285, 0.8214], ["N", 0.3921, 0.504, 0.2808], ["Al", 0.9827, 0.8784, 0.7286], ["Al", 0.207, 0.1838, 0.572], ["O", 0.0768, 0.7463, 0.4998], ["O", 0.3806, 0.0186, 0.7946], ["N", 0.7191, 0.3734, 0.7665], ["N", 0.3293, 0.021, 0.4774], ["N", 0.4561, 0.2136, 0.7178], ["Al", 0.4366, 0.4324, 0.5809], ["Al", 0.2036, 0.9132, 0.5293], ["Al", 0.1414, 0.1676, 0.3144], ["N", 0.5489, 0.1049, 0.294], ["O", 0.535, 0.3924, 0.6252], ["N", 0.4757, 0.6842, 0.3574], ["O", 0.4849, 0.9132, 0.6437], ["O", 0.1288, 0.1178, 0.4236], ["N", 0.8826, 0.7017, 0.7686], ["N", 0.2499, 0.3698, 0.5975], ["N", 0.597, 0.4503, 0.3243], ["Al", 0.76, 0.3186, 0.8251], ["N", 0.3551, 0.7537, 0.4532], ["N", 0.0278, 0.84, 0.404], ["N", 0.8097, 0.3487, 0.2671], ["N", 0.3019, 0.5414, 0.8124], ["Al", 0.6692, 0.4045, 0.4361], ["Al", 0.0592, 0.6379, 0.5551], ["Al", 0.6169, 0.2368, 0.2388], ["Al", 0.7941, 0.0471, 0.7223], ["N", 0.8716, 0.555, 0.5776], ["Al", 0.531, 0.3739, 0.7621], ["N", 0.7464, 0.3397, 0.382], ["Al", 0.6718, 0.1693, 0.5186], ["Al", 0.4582, 0.9053, 0.7104], ["N", 0.4798, 0.8079, 0.2472], ["N", 0.3266, 0.1998, 0.3136], ["Al", 0.8766, 0.6791, 0.6309], ["Al", 0.5725, 0.6069, 0.3207], ["N", 0.9521, 0.897, 0.8535], ["Al", 0.1821, 0.574, 0.4718], ["O", 0.7009, 0.9354, 0.9007], ["Al", 0.2107, 0.9982, 0.4225], ["N", 0.296, 0.1079, 0.6152], ["Al", 0.7771, 0.4558, 0.3216], ["O", 0.8305, 0.1403, 0.3278], ["O", 0.7832, 0.0369, 0.2451], ["Al", 0.724, 0.7343, 0.4682], ["O", 0.6192, 0.1168, 0.1978], ["N", 0.427, 0.3205, 0.8194], ["Al", 0.8277, 0.8841, 0.6587], ["Al", 0.465, 0.22, 0.6469], ["N", 0.5293, 0.3315, 0.2216], ["N", 0.7305, 0.7168, 0.6282], ["Al", 0.4498, 0.7334, 0.8116], ["N", 0.782, 0.8942, 0.4227], ["N", 0.1254, 0.7153, 0.8329], ["Al", 0.1952, 0.9245, 0.6389], ["Al", 0.1342, 0.2203, 0.7477], ["Al", 0.3009, 0.3806, 0.8424], ["Al", 0.4933, 0.8267, 0.5043], ["Al", 0.6728, 0.1433, 0.3474], ["O", 0.1546, 0.3106, 0.3534], ["Al", 0.9661, 0.9718, 0.4007], ["O", 0.6265, 0.0523, 0.7307], ["N", 0.1362, 0.0417, 0.7566], ["Al", 0.6314, 0.2221, 0.7195], ["Al", 0.6443, 0.0631, 0.63], ["Al", 0.9858, 0.7556, 0.8249], ["Al", 0.6095, 0.5506, 0.6647], ["N", 0.0537, 0.5402, 0.7382], ["Al", 0.4428, 0.9547, 0.4313], ["O", 0.4709, 0.5732, 0.6377], ["Al", 0.4465, 0.3685, 0.2708], ["Al", 0.82, 0.4056, 0.6317], ["N", 0.8119, 0.8864, 0.7294], ["Al", 0.3934, 0.6792, 0.2942], ["Al", 0.777, 0.9044, 0.8497], ["N", 0.3587, 0.3026, 0.5241], ["O", 0.2303, 0.8679, 0.2977], ["N", 0.9729, 0.3568, 0.6336], ["Al", 0.4434, 0.1704, 0.8421], ["N", 0.7904, 0.0307, 0.6511], ["Al", 0.8825, 0.2207, 0.2678], ["N", 0.9234, 0.2199, 0.4344], ["Al", 0.362, 0.0356, 0.3153], ["O", 0.3546, 0.0185, 0.383], ["H", 0.8661, 0.429, 0.2424], ["H", 0.4894, 0.7573, 0.2167], ["H", 0.5169, 0.344, 0.185], ["H", 0.1029, 0.2669, 0.2262], ["H", 0.3789, 0.4835, 0.9211], ["H", 0.2376, 0.0334, 0.9066], ["H", 0.971, 0.904, 0.8914], ["H", 0.4351, 0.8131, 0.8906]]}, "structure_after_r2scan": {"lattice_angstrom": [[10.97, 0.0, 0.0], [-5.485, 9.5, 0.0], [0.0, 0.0, 26.755]], "sites_fractional": [["W", 0.0412, 0.6318, 0.0537], ["S", 0.7085, 0.2987, 0.9951], ["S", 0.7076, 0.2995, 0.1121], ["W", 0.2079, 0.965, 0.0539], ["S", 0.8745, 0.6322, 0.995], ["S", 0.8745, 0.631, 0.1127], ["W", 0.0399, 0.1313, 0.055], ["S", 0.7083, 0.798, 0.9954], ["S", 0.707, 0.798, 0.1128], ["W", 0.2072, 0.4642, 0.0542], ["S", 0.8749, 0.1321, 0.9957], ["S", 0.8726, 0.1313, 0.1133], ["W", 0.3739, 0.7983, 0.053], ["S", 0.0409, 0.4643, 0.9953], ["S", 0.0411, 0.4654, 0.1128], ["W", 0.3743, 0.2986, 0.0541], ["S", 0.0405, 0.9656, 0.9958], ["S", 0.0411, 0.9641, 0.113], ["W", 0.5414, 0.6318, 0.0535], ["S", 0.2051, 0.2954, 0.9964], ["S", 0.2079, 0.2985, 0.1134], ["W", 0.7075, 0.9647, 0.0538], ["S", 0.3739, 0.6308, 0.995], ["S", 0.3746, 0.6325, 0.1121], ["W", 0.5417, 0.1317, 0.0538], ["S", 0.2069, 0.7988, 0.9946], ["S", 0.2084, 0.7983, 0.1123], ["W", 0.7079, 0.4655, 0.0536], ["S", 0.375, 0.1327, 0.9955], ["S", 0.375, 0.1312, 0.1126], ["W", 0.874, 0.7978, 0.0543], ["S", 0.5411, 0.4644, 0.9951], ["S", 0.5415, 0.4666, 0.1121], ["W", 0.8743, 0.2983, 0.0543], ["S", 0.5422, 0.9659, 0.9946], ["S", 0.539, 0.9629, 0.1116], ["Al", 0.1539, 0.0709, 0.8293], ["Al", 0.4008, 0.5523, 0.747], ["Al", 0.0004, 0.6887, 0.4452], ["Al", 0.4255, 0.6379, 0.4191], ["N", 0.2337, 0.8151, 0.5862], ["Al", 0.7337, 0.7203, 0.7625], ["O", 0.6211, 0.5599, 0.5453], ["Al", 0.7755, 0.05, 0.438], ["N", 0.798, 0.8449, 0.5261], ["N", 0.9811, 0.2197, 0.7407], ["O", 0.9702, 0.3833, 0.8297], ["O", 0.7629, 0.147, 0.5731], ["N", 0.7633, 0.7877, 0.3209], ["Al", 0.8972, 0.5471, 0.7377], ["Al", 0.1411, 0.2852, 0.4201], ["Al", 0.3113, 0.8903, 0.8426], ["N", 0.6405, 0.1941, 0.8616], ["Al", 0.4616, 0.2218, 0.4893], ["Al", 0.4795, 0.3129, 0.363], ["Al", 0.3292, 0.0508, 0.7405], ["N", 0.9582, 0.6401, 0.3167], ["Al", 0.9653, 0.9969, 0.5374], ["Al", 0.9506, 0.798, 0.3348], ["Al", 0.9306, 0.3722, 0.4161], ["Al", 0.6702, 0.8482, 0.3718], ["Al", 0.4287, 0.4386, 0.4719], ["N", 0.2966, 0.8923, 0.7017], ["N", 0.2519, 0.4043, 0.7121], ["Al", 0.0641, 0.386, 0.7024], ["N", 0.5044, 0.7604, 0.564], ["O", 0.8148, 0.0736, 0.8224], ["O", 0.1286, 0.0052, 0.5372], ["O", 0.3579, 0.4204, 0.9067], ["Al", 0.9207, 0.1794, 0.6091], ["Al", 0.1271, 0.3838, 0.5716], ["O", 0.5593, 0.6304, 0.4567], ["N", 0.0203, 0.9982, 0.3279], ["N", 0.4689, 0.8695, 0.858], ["Al", 0.6202, 0.9983, 0.2422], ["N", 0.0377, 0.1745, 0.5622], ["Al", 0.141, 0.5562, 0.8077], ["Al", 0.8572, 0.9762, 0.2987], ["O", 0.2238, 0.5922, 0.3039], ["N", 0.281, 0.4624, 0.4438], ["Al", 0.2428, 0.6988, 0.711], ["N", 0.4245, 0.743, 0.7438], ["N", 0.1023, 0.2711, 0.2628], ["O", 0.2817, 0.6379, 0.6521], ["N", 0.5813, 0.554, 0.7359], ["Al", 0.6548, 0.0358, 0.868], ["Al", 0.3186, 0.4916, 0.65], ["O", 0.0531, 0.551, 0.4305], ["N", 0.8072, 0.5964, 0.4618], ["Al", 0.2291, 0.4289, 0.3001], ["N", 0.6304, 0.9925, 0.3876], ["N", 0.8289, 0.5379, 0.6757], ["Al", 0.9798, 0.229, 0.8109], ["Al", 0.6584, 0.7323, 0.5736], ["N", 0.6248, 0.0182, 0.4826], ["O", 0.6597, 0.7696, 0.8154], ["N", 0.1372, 0.5218, 0.5331], ["N", 0.4991, 0.3404, 0.4293], ["N", 0.6775, 0.2351, 0.65], ["Al", 0.1412, 0.6982, 0.3067], ["Al", 0.7563, 0.5146, 0.5303], ["N", 0.6697, 0.3195, 0.5017], ["Al", 0.38, 0.7756, 0.6058], ["N", 0.2823, 0.0383, 0.87], ["N", 0.0281, 0.8685, 0.66], ["N", 0.1481, 0.2361, 0.8228], ["N", 0.4181, 0.5083, 0.2813], ["Al", 0.0076, 0.8847, 0.7298], ["Al", 0.2327, 0.1911, 0.5721], ["O", 0.1033, 0.7517, 0.4999], ["O", 0.4039, 0.024, 0.7955], ["N", 0.7432, 0.379, 0.7666], ["N", 0.3558, 0.0261, 0.4778], ["N", 0.4804, 0.2194, 0.7177], ["Al", 0.4629, 0.4398, 0.5813], ["Al", 0.2286, 0.9192, 0.5297], ["Al", 0.1673, 0.1714, 0.3147], ["N", 0.5763, 0.1099, 0.2938], ["O", 0.5605, 0.3986, 0.6255], ["N", 0.5011, 0.6888, 0.3574], ["O", 0.51, 0.9196, 0.6447], ["O", 0.1555, 0.1232, 0.4231], ["N", 0.9061, 0.7079, 0.7696], ["N", 0.276, 0.3774, 0.5974], ["N", 0.6217, 0.4539, 0.3241], ["Al", 0.783, 0.324, 0.8254], ["N", 0.3811, 0.7599, 0.4532], ["N", 0.0547, 0.8456, 0.4039], ["N", 0.8372, 0.354, 0.2674], ["N", 0.3257, 0.5476, 0.8139], ["Al", 0.6945, 0.4099, 0.4365], ["Al", 0.0846, 0.6436, 0.5555], ["Al", 0.6456, 0.242, 0.2386], ["Al", 0.8201, 0.0541, 0.7231], ["N", 0.8973, 0.5615, 0.5781], ["Al", 0.5556, 0.38, 0.762], ["N", 0.7714, 0.3432, 0.3822], ["Al", 0.6966, 0.1749, 0.5195], ["Al", 0.483, 0.9121, 0.7113], ["N", 0.5051, 0.8123, 0.2471], ["N", 0.3525, 0.2036, 0.3129], ["Al", 0.9016, 0.686, 0.6313], ["Al", 0.5972, 0.611, 0.3207], ["N", 0.9736, 0.9038, 0.8544], ["Al", 0.2087, 0.5797, 0.4721], ["O", 0.7244, 0.9471, 0.9023], ["Al", 0.2367, 0.0034, 0.423], ["N", 0.3205, 0.1134, 0.6152], ["Al", 0.8023, 0.4606, 0.322], ["O", 0.8556, 0.1428, 0.3278], ["O", 0.8089, 0.0401, 0.2453], ["Al", 0.75, 0.74, 0.4684], ["O", 0.6487, 0.1226, 0.1973], ["N", 0.4487, 0.3235, 0.8184], ["Al", 0.8543, 0.8907, 0.6596], ["Al", 0.4899, 0.226, 0.6469], ["N", 0.5582, 0.3378, 0.2213], ["N", 0.7564, 0.7246, 0.6287], ["Al", 0.4736, 0.7395, 0.8128], ["N", 0.8083, 0.8991, 0.4226], ["N", 0.1472, 0.7205, 0.8341], ["Al", 0.2198, 0.9303, 0.6396], ["Al", 0.1605, 0.2276, 0.7491], ["Al", 0.3295, 0.3878, 0.843], ["Al", 0.5183, 0.8335, 0.5047], ["Al", 0.6988, 0.1467, 0.3477], ["O", 0.1797, 0.3151, 0.3536], ["Al", 0.9921, 0.9767, 0.4006], ["O", 0.6521, 0.0594, 0.7309], ["N", 0.1604, 0.0479, 0.7578], ["Al", 0.6558, 0.2285, 0.7194], ["Al", 0.6701, 0.0691, 0.6311], ["Al", 0.0077, 0.7612, 0.8264], ["Al", 0.6353, 0.5576, 0.6651], ["N", 0.0785, 0.5471, 0.7387], ["Al", 0.4699, 0.9611, 0.4314], ["O", 0.4968, 0.5794, 0.6374], ["Al", 0.4732, 0.3727, 0.2707], ["Al", 0.8445, 0.4121, 0.632], ["N", 0.8375, 0.8935, 0.7301], ["Al", 0.4186, 0.6832, 0.2943], ["Al", 0.7998, 0.9131, 0.8513], ["N", 0.3844, 0.3095, 0.5242], ["O", 0.2583, 0.871, 0.2983], ["N", 0.9979, 0.3635, 0.634], ["Al", 0.4661, 0.1758, 0.8425], ["N", 0.8163, 0.0375, 0.6521], ["Al", 0.9084, 0.2241, 0.2679], ["N", 0.9496, 0.2255, 0.4347], ["Al", 0.3886, 0.0405, 0.315], ["O", 0.3825, 0.0266, 0.3832], ["H", 0.8948, 0.4347, 0.243], ["H", 0.5164, 0.7614, 0.2171], ["H", 0.528, 0.3281, 0.1853], ["H", 0.1292, 0.2719, 0.2262], ["H", 0.3272, 0.4824, 0.9195], ["H", 0.26, 0.0391, 0.907], ["H", 0.9946, 0.9126, 0.8921], ["H", 0.4595, 0.8198, 0.8915]]}, "definitions": "The barrier for holes is the channel's valence edge less the insulator's, and that for electrons is the insulator's conduction edge less the channel's. By our own rule, the glass's valence edge passes over one filled level for every 20 anions, which in oxides usually puts it 0.2 to 0.7 eV under the highest, and with nitrogen can put it further. Its conduction edge passes over up to as many empty levels that are spread over fewer than ten atoms.", "run_times": ["r²SCAN and HSE06 on the channel in our DFT code, 2 runs (3 to 12 atoms): 22 to 28 s each on 16 vCPUs (AMD EPYC, Intel Xeon).", "melt, quench and vibrations of the glass with PET-MAD, 6 runs (135 atoms): 2,981 to 3,969 s each on 4 vCPUs (AMD EPYC).", "r²SCAN relaxation of the glass in our DFT code, 6 runs (135 atoms): 101 to 313 s each on 16 vCPUs (AMD EPYC, Intel Xeon).", "levels of the glass in our DFT code, once with HSE06 and twice with dielectric-dependent PBE0, 6 runs (135 atoms): 125 to 267 s each on 16 vCPUs (AMD EPYC).", "melt and quench of the film with PET-MAD, 16 runs (163 atoms): 945 to 3,179 s each on 4 vCPUs (AMD EPYC, Intel Xeon).", "relaxation of the sheet on the film with PET-MAD and D3, 16 runs (199 atoms): 283 to 2,265 s each on 4 vCPUs (AMD EPYC, Intel Xeon).", "r²SCAN+rVV10 relaxation of the stack in our DFT code, 16 runs (199 atoms): 60 to 195 s each on 16 vCPUs (AMD EPYC, Intel Xeon)."]}